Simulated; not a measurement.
{"formula": "Be2PN3", "space_group": "Cmc2_1", "property": "point defect", "of": {"defect": "Li on Be's site"}, "method": {"name": "HSE06 supercell at one k-point, with the atoms held where r²SCAN left them after a search in PBEsol, and corrected for its size", "program": "VASP 6.6.1, with our DFT code for the band gap and the permittivities, and pydefect 0.10.1 for the correction", "known_error": "Only two deep acceptors' levels were checked, which were 0.06 and 0.13 eV deeper than measured; it binds localised holes less deeply than our study in r²SCAN, by up to 2 eV in the widest gaps."}, "notes": ["Charges from +1 to −1 were calculated, in a supercell of 96 atoms whose images lie 9.7 Å apart. There, at one mean-value k-point, away from Γ, VASP relaxed eight defect structures with PBEsol, and then, with r²SCAN, the best at each charge that the defect held. A relaxation stops, often at its first step in the second functional, once it is predicted to gain under 4 meV more in the first or 8 meV in the second, and that gain is counted. One that runs out of steps may have up to 50 meV left. The size correction (after Kumagai and Oba) uses a static permittivity of 8.3 to 9.4 by axis.", "Only the nearest neighbours are listed, so longer bonds may be left out.", "The remaining notes are on the crystal's structure and ground state.", "The gap in r²SCAN is typically 20 to 30% too narrow, by our tests."], "caution": "Some of these results are doubtful; see the notes after them.", "values": {"host_band_gap_eV": 6.33, "stable_charges": [0, -1], "further_charges_may_be_stable": true, "transition_levels": [{"charges": "0/-1", "above_valence_band_eV": 0.95, "below_conduction_band_eV": 5.38}]}, "structure": {"cell": {"a": 8.428, "b": 4.873, "c": 4.564}, "sites": [["Be", "8b", 0.1714, 0.1613, 0], ["P", "4a", 0, 0.3236, 0.484], ["N", "4a", 0, 0.3509, 0.8554], ["N", "8b", 0.16, 0.1733, 0.3794]], "relaxed_in": "r²SCAN", "starting_structure": "a calculated one, made by putting other elements into a structure from the Materials Project or the Crystallography Open Database and relaxing it with the learned potential PET-OMat"}, "ground_state": {"method": "r²SCAN", "program": "our DFT code", "energy_above_hull_meV_per_atom": 0, "magnetic_order": "none"}, "notes_on_the_results": {"notes": ["VASP then ran HSE06 on two of the defect's structures and on the perfect cell, with the atoms held. Those are the states that were stable in r²SCAN or might become so, and the hybrid hasn't tested any other charge. The valence-band top is the perfect cell's highest level, moved by r²SCAN's step from its k-point to the true top, and the gap of 6.3 eV is HSE06's by our DFT code.", "As the Fermi level rises through the gap, the defect's charge goes from 0 to −1. (0/−1) lies 0.95 eV above the valence-band top and 5.38 eV below the conduction-band bottom. No positive state was found to be stable in the gap (but no starting structure put a second hole into the first one's distortion).", "Counting from the valence-band top, the study from r²SCAN's energies, in the same gap, has (0/−1) at 1.37 eV. That study's energy at a charge of 0 isn't plain r²SCAN's, whose self-interaction tends to spread a carrier. The trapped hole's energy is taken from its orbital, as calculated in the same structure without that carrier.", "At a charge of −1, it has 4 N at 1.87 to 1.96 Å, where Be had 4 N at 1.72 to 1.84 Å. At a charge of 0, with one unpaired electron and 59% of the atoms' spin on one N, it has 4 N at 1.86 to 1.98 Å, where Be had 4 N at 1.72 to 1.84 Å.", "With self-interaction taken out, the study in r²SCAN traps a hole 1.37 eV from the valence-band top, at a charge of 0. Methods can differ by half an eV or more on such a carrier, even on one structure.", "HSE06 often makes so wide a gap too narrow, by a few tenths of an eV or, in the widest, by over 2 eV, so levels may lie further from one edge or both than is given, and one just inside the true gap may be missed."]}, "run_times": {"this_property": ["Our DFT code, r²SCAN single point (12 atoms, 90 k-points): 3 s on 4 vCPUs (AMD EPYC 9R45).", "Our DFT code, HSE06 single point with band energies (12 atoms, 64 k-points, bands at 4 k-points): 15 s on 16 vCPUs (AMD EPYC).", "Our DFT code, r²SCAN single point with band energies (12 atoms, 216 k-points, bands at 4 k-points): 4 s on 4 vCPUs (AMD EPYC 9R45).", "Our DFT code, r²SCAN DFPT Γ-point phonons, permittivity and Born charges with their ground state (12 atoms, 90 k-points, further k-points of its own for the field's response): 14 s on 16 vCPUs (AMD EPYC).", "pydefect, finite-size charge corrections, 17 runs: 2 to 3 s each on 4 vCPUs, summing to 35 s.", "Its runs, timed or not, include those on the perfect crystal, and the semilocal search for the defect's structures."]}}